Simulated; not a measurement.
{"formula": "TiNi2Pd3", "space_group": "Cmmm", "property": "plasma frequency and Fermi velocity", "method": {"name": "r²SCAN", "program": "The DFT code and BoltzTraP2 26.3.1", "known_error": "In our tests on 28 metals, its plasma frequencies missed the measured ones by 13% in the median and were mostly too high, most of all in the magnets Fe and FeSn, at 1.7 and 2.6 times the measured."}, "notes": ["BoltzTraP2 interpolated the bands from 2717 irreducible k-points. The sums over the Fermi surface are at 300 K, without spin–orbit coupling. The plasma frequency is Drude's, unscreened. All electrons are taken to have one mean free path λ, which isn't calculated. Correlations that make electrons heavier are left out.", "These are the figures of the magnetic order that is given, and can change much with that order.", "The remaining notes are on the crystal's structure and ground state.", "r²SCAN can give a metal moments that are too large, or that the real one lacks, and can choose the wrong order."], "caution": "The crystal's structure or ground state is in some doubt; see the notes after the results.", "structure": {"cell": {"a": 3.839, "b": 11.417, "c": 3.682}, "sites": [["Ti", "2a", 0, 0, 0], ["Ni", "4i", 0, 0.3368, 0], ["Pd", "2c", 0.5, 0, 0.5], ["Pd", "4j", 0, 0.1687, 0.5]], "relaxed_in": "r²SCAN", "starting_structure": "a calculated one from the Alexandria database"}, "values": {"plasma_frequency_eV": 3.9, "rms_fermi_velocity_1e5_m_per_s": 3.18, "resistivity_times_mean_free_path_1e-16_ohm_m2": 12.3, "lowest_plasma_frequency_eV": 3.13, "highest_plasma_frequency_eV": 4.37, "resistivity_times_mean_free_path_along_best_axis_1e-16_ohm_m2": 9.52, "resistivity_times_mean_free_path_along_worst_axis_1e-16_ohm_m2": 17.3, "spin_polarisation_of_current_percent": 14}, "ground_state": {"method": "r²SCAN", "program": "dft", "energy_above_hull_meV_per_atom": 95, "magnetic_order": "ferromagnetic", "kind_of_order_is_decided_in_this_method": false}, "notes_on_the_results": {"notes": ["The plasma frequency is 4.37 eV along c, 4.09 along a and 3.13 along b, with a root mean square of 3.90.", "The resistivity times λ is 9.52 × 10⁻¹⁶ Ω m² along c, 12.4 along a and 17.3 along b, with a harmonic mean of 12.3.", "The mean plasma frequency is 2.94 eV for the majority spin and 2.56 eV for the minority spin, which add in squares. In these sums the two spins have 0.26 and 0.52 states per eV and atom, with root-mean-square velocities of 4.14 and 2.56 × 10⁵ m/s. With one relaxation time, the current's spin polarisation is 14%, in favour of the majority spin.", "The remaining notes are on the crystal's structure and ground state.", "The magnetic order is undecided, since the lowest states are too close to rank with confidence."]}, "run_times": {"this_property": ["r²SCAN single point with band energies, 11 runs (6 atoms, 1,188 k-points, spin-polarised): from 13 s (bands at 679 k-points) to 48 s (bands at 509 k-points) on 16 vCPUs, summing to 3.5 min.", "BoltzTraP2, band interpolation and Boltzmann transport, 4 runs (6 atoms, 12 bands): from 7 s (156 irreducible k-points) to 55 s (2,717 irreducible k-points) on 4 vCPUs (AMD EPYC), summing to 82 s.", "Together these used 62 vCPU-minutes."]}}